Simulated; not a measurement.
{"formula": "MnNi3", "space_group": "C2/m", "property": "magnetic ground state among collinear orders", "method": {"name": "r²SCAN", "program": "dft", "known_error": "On metals of V to Ni other than oxides and halides in our tests, it told rightly whether a magnet has a net moment or is an antiferromagnet in 82 of 96, made strong magnets' net moments 14% too large on average, and gave moments to 13 of 22 that have no magnetic order. Its competing phases and elements may have used any of our builds. Put on one zero, their energies agreed within 0.13 meV per atom in nine of ten, but about one magnetic run in fifty ended in another state."}, "notes": ["The moments are spins alone, and a site's is that within a sphere whose radius is about 0.4 of its atom's shortest bond.", "A label such as Ni1 counts that element's sites, in the structure's order.", "Moments that are too large can reverse the polarisation's sign, as they do in iron.", "In our tests r²SCAN made most magnetic metals' net moments too large, a few by over half. A weak moment can be several times too large, and even a large one may not be real."], "caution": "Some of these results are doubtful; see the notes after them.", "structure": {"cell": {"a": 8.311, "b": 2.582, "c": 4.306, "beta": 101.39}, "sites": [["Mn", "2a", 0, 0, 0], ["Ni", "2d", 0, 0.5, 0.5], ["Ni", "4i", 0.2478, 0, 0.7373]], "relaxed_in": "r²SCAN", "starting_structure": "a calculated one from the Alexandria database"}, "values": {"magnetic_order": "ferromagnetic", "kind_of_order_is_decided_in_this_method": true, "net_moment_μB_per_formula_unit": 5.74, "magnetisation_T": 1.48, "site_moments_μB": {"Mn": 3.56, "Ni1": 0.75, "Ni2": 0.79}, "spin_polarisation_at_fermi_level_percent": -60, "list_of_orders": [{"order": "parallel spins", "energy_meV_per_magnetic_atom": 0}, {"order": "spins opposed in none of the Mn–Mn pairs at 2.58 Å, none at 4.31 Å and half at 4.35 Å", "energy_meV_per_magnetic_atom": 25}, {"order": "spins opposed in all of the Mn–Mn pairs at 2.58 Å, all at 4.31 Å and half at 4.35 Å", "energy_meV_per_magnetic_atom": 29}, {"order": "spins opposed in half of the Mn–Mn pairs at 2.58 Å, none at 4.31 Å and 1/4 at 4.35 Å", "energy_meV_per_magnetic_atom": 30}]}, "measured": ["Measured on MnNi3 (Pm-3m): ordered moment 3.5 μB (for Mn, neutron diffraction).", "Measured on MnNi3 (Pm-3m): ordered moment 3.5 μB (for Mn, roughly).", "Measured on Ni3Mn (phase not stated): ordered moment 3.2 μB (for Mn, ordered alloy, approximate, neutron diffraction and magnetization).", "Measured on MnNi3 (Cu3Au(L1_2) type, ordered, Pm-3m): saturation magnetisation 1.09 T (extrapolated to 0 K, highest reported value).", "Measured on Ni3Mn (Pm-3m): saturation magnetisation 1.13 T (aged for maximum atomic ordering, approximate value).", "Measured on Ni3Mn (Pm-3m): saturation magnetisation 1.09 T (0 K, atomically ordered, absolute saturation).", "Measured on Ni3Mn (Cu3Au type, Pm-3m): saturation moment per atom 1.1 μB (0 K, ordered state).", "Measured on Ni0.75Mn0.25 (Pm-3m): saturation moment per atom 1.02 μB (atomically ordered)."], "ground_state": {"method": "r²SCAN", "program": "dft", "energy_above_hull_meV_per_atom": 108}, "notes_on_the_results": {"notes": ["By their coarse meshes of k-points, the list's energies can be several meV off.", "The polarisation is averaged over about 0.1 eV, and is negative since it favours the minority spin.", "The crystal lies 108 meV per atom above another structure of this formula, a measured one (COD 1523338) in space group Pm-3m.", "This is the lowest state found from 11 collinear starts. The list's distances and energies, per Mn or Ni atom, are from rougher runs with fewer k-points, on the structure relaxed from parallel spins. With the two compared states relaxed and with the full k-points, the best other state of short period (spins opposed in all of the pairs at 2.58 Å, all at 4.31 Å and half at 4.35 Å) lies 25 meV per Mn or Ni atom higher. An order that turns over less often, as with two layers up and two down, or unevenly, as with one spin in four, lies closer to parallel spins, at +23 meV per Mn or Ni atom with the full k-points, but isn't counted as the best other state. The list leaves out further states, from +36 up."]}}